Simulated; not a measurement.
{"formula": "Ta8WMo2", "space_group": "C2/m", "property": "relaxed structure and formation energy", "method": {"name": "r²SCAN", "program": "dft", "known_error": "On alloys and other crystals with few anions or none in our tests, it missed measured formation enthalpies by 0.05 eV per atom and volumes by 1.5% on average. Its competing phases and elements may have used any of our builds. Put on one zero, their energies agreed within 0.13 meV per atom in nine of ten, but about one magnetic run in fifty ended in another state."}, "notes": ["A learned potential took the relaxation's first steps, and DFT finished it. No distortion of lower symmetry was looked for, except any that an order of spins or orbitals brings, so the crystal may be unstable against one.", "The values with spin–orbit coupling rest on a further run, with no atom moved. All the others leave it out.", "The hull is built from a list of measured and predicted phases of these elements, in the same method. Most of those were relaxed by a learned potential and then loosely by DFT, which in a few left the potential's cell as it was.", "In our tests the cohesive energies of 22 transition metals missed by 0.4 eV per atom on average, and a compound carries its elements' errors in proportion.", "The states at the Fermi level are averaged over about 0.1 eV.", "A label such as Ta1 counts that element's sites, in the structure's order.", "The formation energy is relative to bcc Ta, bcc W and bcc Mo.", "Our list of phases has no other structure of this formula, so none was compared."], "values": {"formation_energy_eV_per_atom": -0.105, "energy_above_hull_meV_per_atom": 7, "cohesive_energy_eV_per_atom": 7.64, "band_gap_eV": 0.0, "states_at_fermi_level_per_eV_per_atom": 0.82, "unenhanced_sommerfeld_coefficient_mJ_per_K2_per_mol_of_atoms": 1.94, "density_g_per_cm3": 15.9, "volume_Å3_per_atom": 17.31, "magnetic_order": "none", "formation_energy_with_spin_orbit_eV_per_atom": -0.108, "band_gap_with_spin_orbit_eV": 0.0, "states_at_fermi_level_with_spin_orbit_per_eV_per_atom": 0.85, "dimensions_of_bonding": 3, "is_polar": false, "nearest_neighbours_Å": {"Ta–Mo": 2.71, "Ta–W": 2.73}, "neighbours": {"Ta1": "3 Mo (1 at 2.78 and 2 at 2.80 Å), 1 W at 2.80 Å and 10 Ta at 2.88 to 3.30 Å", "Ta2": "1 W at 2.73 Å, 3 Mo (1 at 2.74 and 2 at 3.32 Å) and 10 Ta at 2.81 to 3.30 Å", "Ta3": "3 Mo (1 at 2.77 and 2 at 2.83 Å), 2 W at 2.84 Å and 9 Ta at 2.86 to 3.30 Å", "Ta4": "2 Mo at 2.71 and 3.30 Å, 10 Ta at 2.79 to 3.25 Å and 2 W at 3.30 Å", "W": "12 Ta (8 at 2.73 to 2.84 and 4 at 3.30 Å) and 2 Mo at 3.28 Å", "Mo": "11 Ta (8 at 2.71 to 2.83 and 3 at 3.30 to 3.32 Å), 2 Mo at 3.28 Å and 1 W at 3.28 Å"}, "lowest_mixture_of_other_formulas": [{"formula": "Ta5Mo2", "space_group": "C2/m", "share_of_atoms": 0.636, "formation_energy_eV_per_atom": -0.141, "structure_is_from": "Alexandria"}, {"formula": "Ta3W", "space_group": "Immm", "share_of_atoms": 0.364, "formation_energy_eV_per_atom": -0.064, "structure_is_from": "Alexandria"}], "energy_above_that_mixture_meV_per_atom": 7}, "structure": {"cell": {"a": 13.388, "b": 4.629, "c": 7.074, "beta": 119.69}, "sites": [["Ta", "4i", 0.0945, 0, 0.4532], ["Ta", "4i", 0.1802, 0, 0.9209], ["Ta", "4i", 0.3628, 0, 0.8111], ["Ta", "4i", 0.4489, 0, 0.2733], ["W", "2a", 0, 0, 0], ["Mo", "4i", 0.2747, 0, 0.364]], "relaxed_in": "r²SCAN", "before_relaxation": {"source": "a calculated one from the Alexandria database", "space_group": "C2/m", "cell": {"a": 13.463, "b": 4.643, "c": 7.099, "beta": 119.59}, "sites": [["Ta", "4i", 0.0943, 0, 0.453], ["Ta", "4i", 0.1802, 0, 0.9201], ["Ta", "4i", 0.363, 0, 0.8115], ["Ta", "4i", 0.4496, 0, 0.2734], ["W", "2a", 0, 0, 0], ["Mo", "4i", 0.2747, 0, 0.364]]}}, "notes_on_the_results": {"notes": ["The relaxed crystal is itself among the listed phases, one from Alexandria.", "No lower state came from starting with parallel or opposed spins."]}, "run_times": {"relaxation_and_ground_state": ["The learned potential PET-MAD, first guess at the structure, which DFT may not use (11 atoms): 13 s on 4 vCPUs (Intel Xeon).", "r²SCAN single point, 4 runs (11 atoms): from 11 s (200 k-points, light settings) to 18 s (240 k-points, light settings) on 4 vCPUs (AMD EPYC), summing to 62 s.", "r²SCAN single point, 9 runs: from 10 s (11 atoms, 200 k-points, spin-polarised, light settings) to 26 s (22 atoms, 120 k-points, spin-polarised, light settings) on 16 vCPUs (AMD EPYC), summing to 2.2 min.", "r²SCAN relaxation, 2 runs (11 atoms): 15 s (192 k-points, 6 steps) and 20 s (525 k-points, 5 steps) on 16 vCPUs (AMD EPYC).", "r²SCAN single point with band energies (11 atoms, 240 k-points, bands at 296 k-points): 23 s on 16 vCPUs (AMD EPYC).", "r²SCAN single point with density of states (11 atoms, 108 k-points, 864-point k-mesh for the density of states): 9 s on 16 vCPUs (AMD EPYC).", "r²SCAN+SOC single point with density of states (11 atoms, 108 k-points, 864-point k-mesh for the density of states): 44 s on 16 vCPUs (AMD EPYC).", "Together these used 70 vCPU-minutes."]}}